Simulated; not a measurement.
{"formula": "Fe3Pd4Cu", "space_group": "P4/mmm", "property": "optical response and colour of a metal", "method": {"name": "r²SCAN", "program": "dft", "known_error": "In our tests on 21 metals, its reflectance near 633 nm missed the measured one by 4 percentage points in the median, but by 19 to 28 in copper, TiN and AuAl₂, and in an earlier test by 38 in VN."}, "notes": ["The spectrum is that of independent particles, without local fields or spin–orbit coupling. The free electrons' damping isn't calculated, but taken as 0.1 eV. The transitions between bands are smeared by 0.1 eV, and their lifetimes, which would smooth peaks and dips, are left out.", "A reflectance is a flat surface's at normal incidence, and the colour is that of its mirror reflection in daylight. They and ε are means over polarisations. The film is free-standing and has that mean ε, and the sunlight is AM1.5G. The sphere is far smaller than the wavelength, and a value for a range is a mean over photon energy.", "These are the figures of the magnetic order that is given, and can change much with that order. The plasma energy and colour can be far off if the moments are false.", "The lowest plasmon is taken as the first energy at which ε₁ rises through zero with an ε₂ under 2, or under 5 if that zero is sharp.", "The remaining notes are on the crystal's structure and ground state.", "r²SCAN puts the magnetic metals Cr, Fe and Co too low in energy beside many of their compounds, so one that has been made can seem unstable, most of all where that element is among its competing phases.", "r²SCAN can give a metal moments that are too large, or that the real one lacks, and can choose the wrong order."], "values": {"unscreened_plasma_energy_of_free_electrons_eV": 6.32, "least_unscreened_plasma_energy_over_polarisations_eV": 5.85, "polarisation_of_plasmon_and_onset": "across c", "lowest_plasmon_eV": null, "interband_onset_eV": null, "reflectance_percent": {"450 nm": 59, "550 nm": 61, "633 nm": 62, "650 nm": 62}, "permittivity_at_633_nm": {"ε1": -6.4, "ε2": 24}, "interband_ε2": {"0.5 eV": 42, "0.75 eV": 28, "1 eV": 25, "1.25 eV": 25, "1.5 eV": 25, "2 eV": 23, "3 eV": 13, "5 eV": 5.7}, "plasmonic_quality_−ε1/ε2_at_633_nm": 0.27, "colour_CIELAB": {"L*": 82, "a*": 0, "b*": 2, "C*": 2}, "sunlight_absorbed_by_an_opaque_piece_percent": 34, "daylight_through_a_10_nm_film_percent": 20, "width_of_hyperbolic_range_eV": 0.0, "absorption_of_a_small_sphere_in_water_um2_per_um3": {"400 to 700 nm": 15, "700 to 1350 nm": 4.9}, "mean_interband_ε2_from_800_to_2500_nm": 28}, "structure": {"cell": {"a": 2.73, "c": 14.589}, "sites": [["Fe", "1a", 0, 0, 0], ["Fe", "2g", 0, 0, 0.2535], ["Pd", "2h", 0.5, 0.5, 0.1265], ["Pd", "2h", 0.5, 0.5, 0.3772], ["Cu", "1b", 0, 0, 0.5]], "relaxed_in": "r²SCAN", "starting_structure": "a calculated one, made by putting other elements into a structure from the Materials Project or the Crystallography Open Database and relaxing it with the learned potential PET-OMat"}, "ground_state": {"method": "r²SCAN", "program": "dft", "energy_above_hull_meV_per_atom": 22, "magnetic_order": "ferromagnetic"}, "notes_on_the_results": {"notes": ["The free electrons' plasma energy is 6.32 eV (6.5 across c and 5.9 along c). The plasmon is given for light polarised across c, where the crystal conducts best. That polarisation's ε₁ first rises through zero at 8.57 eV, but with an ε₂ of 2.2 that is too damped to count as a plasmon. With such a loss a zero counts only if its width is under a fifth of its energy, and this one's width is 4.09 eV. That polarisation has no plasmon up to 24 eV.", "For light polarised across c, the ε₂ of the transitions between bands is already over 1 at 0.3 eV, the lowest energy that is looked at, so no onset is given.", "At 633 nm, depending on the polarisation, it reflects 64% across c and 57% along c, a contrast of 7 points.", "The absorption of a small sphere of it in water has no strong, clear peak between 0.5 and 5 eV, but rises to 92 μm² per μm³ by 5 eV. The sphere's plasmon needs ε₁ near −3.5 and a small ε₂."]}, "run_times": {"this_property": ["r²SCAN single point with independent-particle optics (8 atoms, 784 k-points, 148 bands, k·p interpolation between the k-points, spin-polarised): 6.7 min on 4 vCPUs (AMD EPYC)."]}}